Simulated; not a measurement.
{"defect": "a vacancy of N", "place": "1.1 Å inside the electrode from interface 1", "stack": "amorphous HfO₂ between TiN(111) electrodes with 5.2 more O per nm²", "series": ["The electrode's outermost N site at interface 1, in a stack of amorphous HfO₂ between TiN(111) electrodes with 5.2 more O per nm², by what takes it", "A vacancy of N, in a stack of amorphous HfO₂ between TiN(111) electrodes with 5.2 more O per nm², by its depth"], "model": "The clean cell has 276 atoms and an area of 116 Å², with sides of 10.8 and 10.8 Å. It repeats the electrode and the oxide with no vacuum, so it's a shorted capacitor with two interfaces, whose outer planes of metal are 18.9 Å apart. The electrode is 7 atomic planes of rock-salt TiN(111), ending in Ti. It has r²SCAN's lattice. The oxide has 6 O atoms beyond its formula for each interface. So thin a glass lies partly in layers along the electrodes. The Ti-ended electrode has taken more than the further oxygen, and has left three or four neutral O vacancies through the film, so this oxide is reduced, and most of its inner sites lie near one. The learned potential PET-MAD melted the oxide and cooled it over 19 ps to its bulk's density, with springs that kept the electrode whole and the layers from mixing. r²SCAN took one such stack, tried 56 local disturbances on it (none of the last round lowered it by over 0.06 eV), and relaxed its atoms and period. It is one model, and a real interface has many structures. A barrier comes from a straight line through the oxide's inner potentials, extended towards the metal, though in a glass they can bend. ", "method": "Plane-wave PAW DFT, with waves that fade out about a cutoff of 510 eV and end at 561, a shifted 2×2×1 k-mesh and 0.2 eV of Gaussian smearing, extrapolated to none. The meta-GGA r²SCAN relaxed all the atoms. The screened hybrid HSE06, the meta-GGA LAK and the GGA PBEsol are single points on its structures. Each functional's last run had a search for lower electronic states, and a free spin unless a note says otherwise. A hybrid gives the oxide the widest gap of these, and is the least suited to the metal. The learned potential PET-MAD relaxed 16 starts at this site. r²SCAN relaxed 1 of the resulting forms. Before r²SCAN's lowest form was chosen, another learned potential relaxed 64 distortions of the best so far, which gave no new form to try. The lattice is the clean stack's. Every formation energy includes r²SCAN's step to a 4×4×1 mesh, which is −0.07 eV. The oxide's band edges are its bulk's in the same functional, lined up by the potential at its inner atoms. A glass's lie in the tails of its bands. The cell is neutral, so any charge on the defect comes from the electrodes, whose Fermi level sets it. Every value is for this cell's 8.6 × 10¹³ defects per cm², with no correction to a lone defect. Inside the oxide that density favours smaller charges, lowers a positive defect's levels and raises a negative one's. No value has vibrations or temperature.", "known_errors": "Against 10 measured barriers for electrons, in stacks with stoichiometric interfaces, HSE06 was 1.34 eV off on average (42% of their size), mostly too low. That failed our check, as it did no better between like cases than predicting no change. Against 8 measured barriers for electrons, in stacks with oxidised interfaces, HSE06 was 0.80 eV off on average (25% of their size), mostly too low. That failed our check, as it did no better between like cases than predicting no change. A defect's shift of the barrier had the measured sign in 9 of 9 cases in HSE06, as a median over sites, though 7 of those medians were under 0.1 eV. No formation energy or size of a shift was checked. Where this model's barriers differ from a real gate's, a defect inside the oxide can take another charge there, and its energy differs by about its charge times that. In r²SCAN, doubling the cell's area (at one k-point) lowered the formation energies of charged defects inside the oxide by 0.07 to 0.21 eV in HfO₂ (four cases, averaging 3.5% of their mean size) and by 0.4 to 0.5 eV in SiO₂ (three, 23%). It moved two in amorphous Al₂O₃ by −0.1 and +0.7 eV, the second of which had rebuilt the small cell's glass, and two at an interface by up to 0.06 eV. A harder search, from other random starts, agreed within 0.02 eV in 22 of 23 sampled cases, and lowered one O vacancy in a glass by 1.4 eV (23%). Both used only PET-MAD. Further starts from another learned potential lowered 5 of 50 cases by over 0.1 eV, by a median of 0.4 eV (19%) and up to 4.8, and the method says whether this case had those. No search annealed, so a lower form can still be missed, above all in a glass.", "notes": ["In r²SCAN the bonding also changed over 5 Å from the defect (O170–Hf178), which is particular to this model, and the bands' shifts include that dipole.", "In LAK, r²SCAN and PBEsol the oxide's inner atoms hold a little charge at the Fermi level, in the tails of the electrode's states or in states of their own.", "The clean oxide has filled states of its own in its gap, 0.7 and 1.3 eV under the Fermi level in r²SCAN.", "With a free spin HSE06 makes a false magnet of this electrode (0.12 μB on its average atom), so its values here have no spin."], "conventions": "A formation energy exchanges atoms with N₂ molecules. Edges and peaks count from the Fermi level, and the near atoms' places from the defect, with z rising through the oxide from interface 1 to 2. The barrier runs from the Fermi level to the oxide's conduction edge. The bands' shift fades towards a far electrode because the two are shorted. The barrier's shift follows that of the bands back to the nearer interface, and a positive one raises the electrode's effective work function.", "the_site_in_the_clean_stack_in_r²SCAN": [{"atom": "N79", "bonds_angstrom": ["Ti 2.04", "Ti 2.05", "Ti 2.06", "Ti 2.08", "Ti 2.08", "Ti 2.10"], "bader_charge": -1.89}], "formation_energy_eV": {"HSE06": 3.28, "LAK": 3.12, "r²SCAN": 3.49, "PBEsol": 3.48}, "electron_barrier_of_the_clean_interface_eV": {"HSE06": 0.58, "LAK": 0.39, "r²SCAN": 0.41, "PBEsol": 0.34}, "shift_of_that_barrier_eV": {"HSE06": -0.03, "LAK": -0.02, "r²SCAN": -0.02, "PBEsol": -0.01}, "agreement_of_the_functionals": {"formation_energy": "the same sign in all, with a spread of 0.37 eV, or 11% of its mean size", "shift_of_the_barrier": "within 0.02 eV of zero in some, with a spread of 0.02 eV"}, "relaxed_structure": {"r²SCAN": {"bonds_angstrom": {"Ti95": {"N78": 2.07, "N82": 2.08, "O172": 2.16, "O177": 2.21, "O269": 2.21}, "Ti92": {"O188": 2.07, "N76": 2.07, "N90": 2.11, "O269": 2.16, "O220": 2.32}, "Ti96": {"N80": 2.07, "N83": 2.11, "O265": 2.17, "O220": 2.18, "O177": 2.21}, "Ti66": {"N82": 2.06, "N54": 2.07, "N83": 2.09, "N51": 2.12, "N50": 2.13}, "Ti63": {"N48": 2.07, "N76": 2.07, "N80": 2.1, "N47": 2.13, "N51": 2.14}, "Ti62": {"N46": 2.08, "N78": 2.1, "N90": 2.11, "N47": 2.12, "N50": 2.14}}, "distances_across_the_vacancy_angstrom": {"Ti95–Ti62": {"now": 2.85, "clean": 2.8}, "Ti95–Ti66": {"now": 2.86, "clean": 2.85}, "Ti92–Ti63": {"now": 2.9, "clean": 2.86}, "Ti96–Ti63": {"now": 2.99, "clean": 2.86}, "Ti92–Ti62": {"now": 2.96, "clean": 2.9}, "Ti92–Ti96": {"now": 2.87, "clean": 2.9}}, "new_bonds_between_host_atoms_angstrom": {"O166–Hf252": 2.5, "O170–Hf178": 2.65}, "largest_move_of_a_host_atom_angstrom": {"within 5 Å": 0.14, "beyond": 0.26}, "near_atoms_angstrom": {"Ti95": [0.37, -1.58, 1.07], "Ti92": [-1.57, 0.47, 1.17], "Ti96": [1.21, 1.2, 1.25], "Ti63": [-0.43, 1.71, -1.19], "Ti66": [1.7, -0.51, -1.23], "Ti62": [-1.3, -1.26, -1.21], "N83": [2.86, 0.68, 0.04], "N51": [1.23, 1.17, -2.42], "N80": [0.81, 2.85, 0.05], "N47": [-1.66, 0.46, -2.41], "N76": [-2.06, 2.13, 0.02], "N82": [2.04, -2.15, -0.03], "N90": [-2.9, -0.73, 0.06], "N50": [0.4, -1.69, -2.44], "N78": [-0.84, -2.9, 0.02], "O269": [-1.13, -1.07, 2.62], "O177": [1.68, -0.54, 2.51], "O220": [-0.33, 1.71, 2.7], "O188": [-3.19, 0.83, 2.42], "O172": [0.79, -3.25, 2.37], "N48": [-0.84, 3.34, -2.4], "N54": [3.31, -0.97, -2.45], "N46": [-2.51, -2.43, -2.42], "O265": [2.4, 2.25, 2.73]}}}, "electrons": {"HSE06": {"oxide_edges_nearest_the_defect_in_the_clean_stack_eV": {"valence": -4.97, "conduction": 0.58}, "bader_charges": {"Ti95": 1.31, "Ti92": 1.42, "Ti96": 1.37, "Ti66": 1.64, "Ti63": 1.64, "Ti62": 1.57}, "their_changes_from_the_clean_stack": {"Ti95": -0.41, "Ti92": -0.38, "Ti96": -0.39, "Ti66": -0.23, "Ti63": -0.22, "Ti62": -0.28}, "shift_of_the_oxide's_bands_eV_by_distance_from_that_interface": {"4 Å": -0.03, "7 Å": -0.02, "9 Å": -0.02, "12 Å": -0.02, "15 Å": -0.02}}, "LAK": {"oxide_edges_nearest_the_defect_in_the_clean_stack_eV": {"valence": -4.19, "conduction": 0.39}, "bader_charges": {"Ti95": 1.31, "Ti92": 1.42, "Ti96": 1.36, "Ti66": 1.66, "Ti63": 1.67, "Ti62": 1.59}, "their_changes_from_the_clean_stack": {"Ti95": -0.44, "Ti92": -0.39, "Ti96": -0.41, "Ti66": -0.23, "Ti63": -0.21, "Ti62": -0.28}, "spin_on_the_near_atoms_muB": 0.0, "shift_of_the_oxide's_bands_eV_by_distance_from_that_interface": {"4 Å": -0.02, "7 Å": -0.01, "9 Å": -0.02, "12 Å": -0.01, "15 Å": -0.01}}, "r²SCAN": {"oxide_edges_nearest_the_defect_in_the_clean_stack_eV": {"valence": -4.04, "conduction": 0.41}, "bader_charges": {"Ti95": 1.28, "Ti92": 1.38, "Ti96": 1.35, "Ti66": 1.6, "Ti63": 1.6, "Ti62": 1.54}, "their_changes_from_the_clean_stack": {"Ti95": -0.41, "Ti92": -0.38, "Ti96": -0.38, "Ti66": -0.23, "Ti63": -0.21, "Ti62": -0.27}, "spin_on_the_near_atoms_muB": 0.0, "shift_of_the_oxide's_bands_eV_by_distance_from_that_interface": {"4 Å": -0.02, "7 Å": -0.01, "9 Å": -0.01, "12 Å": -0.01, "15 Å": -0.01}}, "PBEsol": {"oxide_edges_nearest_the_defect_in_the_clean_stack_eV": {"valence": -3.56, "conduction": 0.34}, "bader_charges": {"Ti95": 1.23, "Ti92": 1.31, "Ti96": 1.3, "Ti66": 1.51, "Ti63": 1.51, "Ti62": 1.46}, "their_changes_from_the_clean_stack": {"Ti95": -0.38, "Ti92": -0.35, "Ti96": -0.34, "Ti66": -0.21, "Ti63": -0.21, "Ti62": -0.24}, "spin_on_the_near_atoms_muB": 0.0, "shift_of_the_oxide's_bands_eV_by_distance_from_that_interface": {"4 Å": -0.02, "7 Å": 0.0, "9 Å": -0.01, "12 Å": -0.01, "15 Å": 0.0}}}, "run_times": ["search of the defect's forms with the learned potential PET-MAD (275 atoms): 134 s on 16 vCPUs (AMD EPYC).", "relaxation with r²SCAN, 3 runs (275 to 276 atoms): 134 to 562 s each on 16 vCPUs (AMD EPYC).", "single point with r²SCAN, 4 runs (275 to 276 atoms): 258 to 905 s each on 32 vCPUs (AMD EPYC).", "relaxations with a learned potential, and not DFT (275 atoms): 10 s on one shared H100.", "single point with HSE06, 3 runs (275 to 276 atoms): 90 to 1,919 s each on one H200.", "single point with LAK, 2 runs (275 to 276 atoms): 884 to 933 s each on 32 vCPUs (AMD EPYC).", "single point with PBEsol, 2 runs (275 to 276 atoms): 407 to 412 s each on 32 vCPUs (AMD EPYC)."]}